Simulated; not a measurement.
{"formula": "Mg3Ni2Ga3", "space_group": "Cmcm", "property": "relaxed structure and formation energy", "method": {"name": "r²SCAN", "program": "dft", "known_error": "On alloys and other crystals with few anions or none in our tests, it missed measured formation enthalpies by 0.05 eV per atom and volumes by 1.5% on average. Its competing phases and elements may have used any of our builds. Put on one zero, their energies agreed within 0.13 meV per atom in nine of ten, but about one magnetic run in fifty ended in another state."}, "notes": ["A learned potential took the relaxation's first steps, and DFT finished it. No distortion of lower symmetry was looked for, except any that an order of spins or orbitals brings, so the crystal may be unstable against one.", "The hull is built from a list of measured and predicted phases of these elements, in the same method. Most of those were relaxed by a learned potential and then loosely by DFT, which in a few left the potential's cell as it was.", "In our tests the cohesive energies of 22 transition metals missed by 0.4 eV per atom on average, and a compound carries its elements' errors in proportion.", "The states at the Fermi level are averaged over about 0.1 eV.", "A label such as Mg1 counts that element's sites, in the structure's order.", "The formation energy is relative to hcp Mg, ferromagnetic fcc Ni and α-Ga.", "Our list of phases has no other structure of this formula, so none was compared."], "values": {"formation_energy_eV_per_atom": -0.276, "energy_above_hull_meV_per_atom": 55, "cohesive_energy_eV_per_atom": 3.15, "band_gap_eV": 0.0, "states_at_fermi_level_per_eV_per_atom": 0.38, "unenhanced_sommerfeld_coefficient_mJ_per_K2_per_mol_of_atoms": 0.89, "density_g_per_cm3": 5.08, "volume_Å3_per_atom": 16.31, "magnetic_order": "none", "dimensions_of_bonding": 3, "is_polar": false, "nearest_neighbours_Å": {"Ni–Ga": 2.34, "Mg–Ni": 2.75, "Mg–Ga": 2.81}, "neighbours": {"Mg1": "5 Ga (2 at 2.81, 2 at 2.83 and 1 at 2.84 Å), 4 Ni at 2.92 Å and 6 Mg (2 at 3.31 and 4 at 3.45 Å)", "Mg2": "4 Ni (1 at 2.75, 2 at 2.89 and 1 at 3.11 Å), 7 Ga (2 at 2.87, 2 at 2.90 and 3 at 2.99 Å) and 4 Mg (1 at 3.27, 1 at 3.31 and 2 at 3.45 Å)", "Ni": "4 Ga (1 at 2.34, 2 at 2.35 and 1 at 2.42 Å) and 6 Mg at 2.75 to 3.11 Å", "Ga1": "2 Ni at 2.34 Å (114° apart) and 7 Mg (2 at 2.83, 1 at 2.84 and 4 at 2.87 Å)", "Ga2": "3 Ni (2 at 2.35 and 1 at 2.42 Å), 1 Ga at 2.69 Å and 6 Mg (1 at 2.81, 2 at 2.90 and 3 at 2.99 Å)"}, "shortest_distances_of_other_pairs_Å": {"Ni–Ni": 3.48}, "lowest_mixture_of_other_formulas": [{"formula": "MgNiGa", "space_group": "Cmcm", "share_of_atoms": 0.75, "formation_energy_eV_per_atom": -0.383, "structure_is_from": "our own calculations"}, {"formula": "MgGa", "space_group": "Cmcm", "share_of_atoms": 0.25, "formation_energy_eV_per_atom": -0.173, "structure_is_by_analogy": true}], "energy_above_that_mixture_meV_per_atom": 55}, "structure": {"cell": {"a": 4.087, "b": 9.594, "c": 13.312}, "sites": [["Mg", "4c", 0, 0.1395, 0.25], ["Mg", "8f", 0, 0.4247, 0.1104], ["Ni", "8f", 0, 0.2887, 0.602], ["Ga", "4c", 0, 0.8437, 0.25], ["Ga", "8f", 0, 0.1292, 0.0389]], "relaxed_in": "r²SCAN", "before_relaxation": {"source": "a calculated one from the Alexandria database", "space_group": "Cmcm", "cell": {"a": 4.101, "b": 9.671, "c": 13.562}, "sites": [["Mg", "4c", 0, 0.1424, 0.25], ["Mg", "8f", 0, 0.4274, 0.1109], ["Ni", "8f", 0, 0.2882, 0.6061], ["Ga", "4c", 0, 0.8513, 0.25], ["Ga", "8f", 0, 0.1317, 0.0378]]}}, "notes_on_the_results": {"notes": ["No lower state came from starting with parallel or opposed spins."]}, "run_times": {"relaxation_and_ground_state": ["The learned potential PET-OMat, first guess at the structure, which DFT may not use (16 atoms): 9 s on 4 vCPUs (Intel Xeon).", "r²SCAN single point, 2 runs (16 atoms): 22 s (40 k-points, spin-polarised) and 23 s (180 k-points, light settings) on 4 vCPUs (Intel Xeon).", "r²SCAN single point, 9 runs: from 13 s to 33 s (both of those: 32 atoms, 90 k-points, spin-polarised, light settings) on 16 vCPUs, summing to 2.8 min.", "r²SCAN relaxation, 2 runs (16 atoms): 25 s (384 k-points, 5 steps) and 41 s (160 k-points, 7 steps) on 16 vCPUs (Intel Xeon).", "r²SCAN single point with band energies (16 atoms, 160 k-points, bands at 169 k-points): 27 s on 16 vCPUs (Intel Xeon).", "Together these used 72 vCPU-minutes."]}}